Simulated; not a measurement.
{"formula": "Mg2Pd4InSn", "space_group": "R-3m", "property": "Mössbauer parameters", "of": {"nucleus": "119Sn"}, "method": {"name": "r²SCAN", "program": "dft", "known_error": "In our tests its isomer shifts missed 27 measured ones by 0.12 mm/s on average, and its splittings were typically a quarter off, and too large for tin(II)."}, "notes": ["The parameters are for atoms at rest. Velocities are for the γ ray of 23.87 keV. The splitting has the sign of eQVzz, for the excited level's tabulated quadrupole moment Q of −132 mb (Stone, IAEA, INDC(NDS)-0833, 2021).", "The isomer shift is against CaSnO₃ or SnO₂, from the density at the nucleus by a straight line that is fitted to the measured shifts of 27 sites. How well it ranks similar crystals hasn't been tested.", "Spin–orbit coupling is left out, which can move the gradients at and beside In and Sn. In our tests it moved some heavy elements' by next to nothing, and Bi's in Bi₂Se₃ by over half."], "structure": {"cell": {"a": 4.552, "c": 22.274}, "sites": [["Mg", "6c", 0, 0, 0.2508], ["Pd", "6c", 0, 0, 0.1258], ["Pd", "6c", 0, 0, 0.3756], ["In", "3a", 0, 0, 0], ["Sn", "3b", 0, 0, 0.5]], "relaxed_in": "r²SCAN", "starting_structure": "a calculated one from the Alexandria database"}, "values": {"sites": {"Sn": {"isomer_shift_mm_per_s": 1.39, "quadrupole_splitting_mm_per_s": 0.08, "Vzz_1e21_V_per_m2": -0.94, "asymmetry": 0, "Vzz_axis": "along c (towards a neighbouring Pd)"}}}, "ground_state": {"method": "r²SCAN", "program": "dft", "energy_above_hull_meV_per_atom": 0, "magnetic_order": "none"}, "notes_on_the_results": {"notes": ["At Sn, a coarser mesh of k-points changes the quadrupole splitting by 0.01 mm/s.", "By Löwdin's projections, Sn's valence shell holds 1.42 s and 3.23 p electrons, of which the p orbital along the axis of Vzz holds 1.08 electrons, and the two across it 1.08 each on average. These counts move charge from anions to cations, so they compare only between sites with like neighbours, and to about 0.03 electron. In our tests an imbalance of under 0.2 electron followed the gradient poorly. In a few test crystals an s electron was worth about +3.6 mm/s of shift, and a p electron −0.4."]}, "run_times": {"this_property": ["r²SCAN single point with electric field gradients (8 atoms, 2,916 k-points): 14 s on 16 vCPUs (AMD EPYC).", "r²SCAN single point with electric field gradients (8 atoms, 1,372 k-points): 30 s on 4 vCPUs (AMD EPYC).", "r²SCAN single point (8 atoms, 864 k-points): 31 s on 4 vCPUs (AMD EPYC).", "Together these used 7.8 vCPU-minutes."]}}